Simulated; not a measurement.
{"formula": "HgGa2S4", "space_group": "I-4", "property": "relaxed structure and ground state", "method": {"name": "BLYP", "program": "dft", "in_general": "The crystal is relaxed with density functional theory in a plane-wave PAW code, using BLYP, a GGA functional, with spin. DFT starts from a learned potential's guess (PET-MAD or PET-OMat) where that lies near the starting structure, and from the starting structure too where the guess goes far. A few collinear magnetic orders are tried wherever a moment survives, and the relaxation keeps the starting symmetry unless such an order lowers it. All this is at 0 K, for perfectly ordered crystals, without zero-point energy, spin–orbit coupling, a Hubbard U or long-range dispersion forces."}, "values": {"volume_Å3_per_atom": 25.45, "density_g_per_cm3": 4.36, "formation_energy_eV_per_atom": -0.506, "band_gap_eV": 1.27, "least_direct_gap_eV": 1.27, "magnetic_order": "none"}, "structure": {"cell": {"a": 5.791, "c": 10.627}, "sites": [["Hg", "2a", 0, 0, 0], ["Ga", "2b", 0, 0, 0.5], ["Ga", "2c", 0, 0.5, 0.25], ["S", "8g", 0.2348, 0.2206, 0.6346]], "relaxed_in": "BLYP", "starting_structure": "a measured one from the Crystallography Open Database", "before_relaxation": {"space_group": "I-4", "cell": {"a": 5.511, "c": 10.239}, "sites": [["Hg", "2a", 0, 0, 0], ["Ga", "2b", 0, 0, 0.5], ["Ga", "2c", 0, 0.5, 0.25], ["S", "8g", 0.2282, 0.2325, 0.6374]]}}, "measured": ["Measured at an unlisted temperature: a = 5.511 Å and c = 10.239 Å (Schwer and Krämer, Zeitschrift für Kristallographie 190, 103, 1990; COD 8104319). The relaxed volume is 14.6% larger. In the measured cell, the relaxed fractional coordinates put every atom within 0.08 Å of its measured place."], "notes_on_the_results": {"notes": ["Relaxed HgGa₂S₄: space group I-4, 7 atoms in the primitive cell, 25.45 Å³ per atom, 4.36 g/cm³", "Neighbours: Hg has 4 S at 2.65 Å [HgS₄ tetrahedron, angles 107 to 115°]. Ga1 has 4 S at 2.35 Å [GaS₄ tetrahedron, angles 105 to 112°]. Ga2 has 4 S at 2.34 Å [GaS₄ tetrahedron, angles 106 to 117°]. S has 2 Ga at 2.34 and 2.35 Å (114° apart) and 1 Hg at 2.65 Å. The shortest Hg–Ga distance is 3.93 Å and Ga–Ga 3.93 Å.", "Formation energy: −0.506 eV per atom, from solid Hg (space group R-3m), α-Ga (space group Cmce) and orthorhombic S₈ (space group Fddd).", "Magnetism: no moments survive from a start with parallel spins.", "Band gap (BLYP): 1.27 eV, direct, at Γ."]}, "run_times": {"this_calculation": ["BLYP single point, 2 runs (7 atoms): 5 s (4×4×4 k-mesh, spin-polarised) and 6 s (245 k-points) on 4 vCPUs (AMD EPYC).", "BLYP relaxation (7 atoms, 4×4×4 k-mesh, 6 steps): 8 s on 4 vCPUs (AMD EPYC).", "BLYP single point with band energies, 2 runs (7 atoms, 4×4×4 k-mesh): 7 s (bands at 18 k-points) and 13 s (bands at 62 k-points) on 4 vCPUs (AMD EPYC).", "Together these used 2.6 vCPU-minutes."]}}